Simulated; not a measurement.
{"formula": "MnWO4", "space_group": "P2/c", "property": "electric field gradients and quadrupole couplings", "method": {"name": "r²SCAN+U (U = 1.7 eV on Mn and 3 eV on W)", "program": "dft", "known_error": "In our tests on 74 crystals, none a known magnet or with a U, 83 quadrupole couplings lay typically 10% from the measured ones, but small ones can be far off, and in four salts with nearly degenerate d orbitals Fe's Mössbauer splittings were mostly 1.6 to 3 times too large."}, "notes": ["The gradients are for atoms at rest. Vzz is the tensor's principal value of largest size. A coupling is the size of eQVzz/h, for the isotope's tabulated quadrupole moment Q (Stone, IAEA, INDC(NDS)-0833, 2021). A site's number counts its element's sites in the structure's order.", "Spin–orbit coupling is left out, which can move the gradients at and beside W. In our tests it moved some heavy elements' by next to nothing, and Bi's in Bi₂Se₃ by over half.", "We haven't compared a gradient at W with measurement, so the known error doesn't cover it.", "The gradients are those of the magnetic state, whose order, uneven filling of the orbitals or slight distortion can give a site a gradient or an asymmetry that the structure's symmetry forbids. Where it makes a site's atoms differ, the largest is given. An NQR line leaves out the hyperfine field of that order, which would split it.", "The remaining notes are on the crystal's structure and ground state.", "In our tests on oxides of divalent Mn or Ni, the gap in r²SCAN with a U was mostly too narrow, by up to 1.8 eV.", "r²SCAN+U can choose the wrong magnetic order, or give one to a crystal that really has none."], "caution": "The crystal's structure or ground state is in some doubt; see the notes after the results.", "structure": {"cell": {"a": 4.824, "b": 5.771, "c": 5, "beta": 91.1}, "sites": [["Mn", "2e", 0, 0.1816, 0.25], ["W", "2f", 0.5, 0.6799, 0.25], ["O", "4g", 0.2483, 0.1263, 0.6048], ["O", "4g", 0.2898, 0.3969, 0.0578]], "relaxed_in": "r²SCAN+U (U = 1.7 eV on Mn and 3 eV on W)", "starting_structure": "a measured one from the Crystallography Open Database"}, "values": {"sites": {"Mn": {"Vzz_1e21_V_per_m2": 1.82, "asymmetry": 0.41, "Vzz_axis": "along b", "isotope": "55Mn", "quadrupole_coupling_size_MHz": 14.6, "highest_NQR_line_MHz": 4.23}, "W": {"Vzz_1e21_V_per_m2": 17.1, "asymmetry": 0.66}, "O1": {"Vzz_1e21_V_per_m2": -1.87, "asymmetry": 0.09, "isotope": "17O", "quadrupole_coupling_size_MHz": 1.16, "highest_NQR_line_MHz": 0.347}, "O2": {"Vzz_1e21_V_per_m2": -3.69, "asymmetry": 0.62, "isotope": "17O", "quadrupole_coupling_size_MHz": 2.28, "highest_NQR_line_MHz": 0.644}}}, "ground_state": {"method": "r²SCAN+U", "program": "dft", "energy_above_hull_meV_per_atom": 0, "magnetic_order": "antiferromagnetic"}, "notes_on_the_results": {"notes": ["By Löwdin's projections, Mn's d orbitals hold 5.18 electrons, and dxy + dx²−y² − (dxz + dyz)/2 − dz² is +0.01, with z along the axis of Vzz. These counts move charge from anions to cations, so they compare only between sites with like neighbours, and to about 0.03 electron. A positive imbalance makes Vzz more positive, but uneven p orbitals, which aren't counted, often outweigh it.", "The remaining notes are on the crystal's structure and ground state.", "One compound that might be among its lowest competing phases, W₂₅O₇₃ (from the Materials Project, space group P2/c, with 196 atoms in its primitive cell), went uncalculated, so the energy above the hull may be too low."]}, "run_times": {"this_property": ["r²SCAN+U single point with electric field gradients (24 atoms, 150 k-points, spin-polarised): 12 s on 16 vCPUs (AMD EPYC).", "r²SCAN+U single point (24 atoms, 150 k-points, spin-polarised): 34 s on 16 vCPUs (AMD EPYC).", "Together these used 12 vCPU-minutes."]}}